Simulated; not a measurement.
{"formula": "Li2TiGeO5", "space_group": "P4/nmm", "property": "Bader charges", "method": {"name": "r²SCAN, with Bader's analysis of the density", "program": "our DFT code", "known_error": "In our tests on over 100 crystals, our DFT code's and VASP's mean charges of an element differed by 0.01 e in the median, and by about 0.3 e at most, in perchlorates, where our DFT code's match a calculation with all the electrons."}, "notes": ["Sites are numbered by element in the order of the structure's list, and are given only where an element's atoms differ by 0.05 e or more.", "A Bader charge is not an oxidation state: in a salt it's usually smaller, and in an alloy it also counts how the atoms share the space.", "Our own script averages the atoms' charges, and gives any maximum of the density on a bond between two like atoms of a non-metal or metalloid to those atoms.", "The remaining notes are on the crystal's structure and ground state.", "In a wide-gap oxide of Ti, V, Nb, Ta, Mo or W, the gap in r²SCAN is typically 0 to 15% below the measured edge of absorption, by our tests."], "structure": {"origin_choice": 2, "cell": {"a": 6.603, "c": 4.432}, "sites": [["Li", "4d", 0, 0, 0], ["Ti", "2c", 0.25, 0.25, 0.3914], ["Ge", "2b", 0.75, 0.25, 0.5], ["O", "2c", 0.25, 0.25, 0.7756], ["O", "8i", 0.25, 0.5367, 0.2662]], "relaxed_in": "r²SCAN", "starting_structure": "a calculated one from the Materials Project"}, "values": {"mean_charges_e": {"Li": 0.91, "Ti": 2.29, "Ge": 2.48, "O": -1.32}, "charges_of_unlike_sites_e": {"O1": -1.17, "O2": -1.36}, "mean_basin_volumes_Å3": {"Li": 3.2, "Ti": 7.4, "Ge": 7.6, "O": 15.1}}, "ground_state": {"method": "r²SCAN", "program": "our DFT code", "energy_above_hull_meV_per_atom": 1, "magnetic_order": "none"}, "run_times": {"this_property": ["Our DFT code, r²SCAN single point with Bader charges (18 atoms, 192 k-points): 15 s on 4 vCPUs (AMD EPYC)."]}}